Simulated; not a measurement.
{"material": "A free film of polar orthorhombic (Pca2₁) HfO2 with (001) faces, 6 layers of cations thick, at +3% biaxial strain, bare", "series": ["A free film of polar orthorhombic (Pca2₁) HfO2 with (001) faces, 6 layers of cations thick, bare. What changes is the strain.", "A free film of HfO2 with faces that come from the fluorite cube's {100}, 6 layers of cations thick, at +3% biaxial strain, bare. What changes is the phase and its face.", "A free film of a compound in the phase polar orthorhombic (Pca2₁) with (001) faces, 6 layers of cations thick, at +3% biaxial strain, bare. What changes is the compound.", "A free film of polar orthorhombic (Pca2₁) HfO2 with (001) faces, 6 layers of cations thick, at +3% biaxial strain. What changes is what cancels the polarisation's bound charge."], "method": "Plane-wave PAW DFT in VASP 6.6.1, with static nuclei and a 600 eV cutoff, on a neutral periodic film of Hf12O24 with 14 Å of vacuum and a dipole correction. It was cut from the crystal's r²SCAN+rVV10 structure (indexed on a cell of 5.225, 5.015 and 5.038 Å at 90.0°, 90.0° and 90.0°), with a face of 5.165 × 5.381 Å at 90.0°. Energies are on a 2×2 k-mesh that is shifted off Γ. Levels are on a 2×2 one with Γ, which can miss a band's edge, and so are HSE06's energies, as differences from r²SCAN+rVV10's. One-shot HSE06 is HSE06's energy and levels on r²SCAN+rVV10's orbitals, without self-consistency. There is no vibrational energy, substrate or electrode. The learned potential PET-MAD, with an electrostatic term of ours, relaxed 325 arrangements of a face on 1 cut between the layers of cations, with the inside held, and then 25 whole films. It also relaxed 10 starts made from the forms that like films take at another thickness or strain, in a smaller cell or in a like compound. With steps from PET-MAD, r²SCAN+rVV10 relaxed 6 structures, and this is the lowest. The others ended +0.00, +0.00, +0.00, +0.34 and +0.40 eV from it. One that only DFT keeps may have little or no barrier against leaving its phase. No larger cell was searched, and no other phase unless this film or a like one fell into it. Every atom was free, with no symmetry. The other functionals' values are single points on that structure and on its crystal's. By our own marks, a film keeps its phase if at most a twentieth of its middle layers' bonds break, as few are new, and as vectors they lie within 0.35 Å of the crystal's on average. A bond that moves by over 1.2 Å counts as broken.", "known_errors": ["r²SCAN+rVV10's bare surface energies, as means over Wulff shapes, against 17 measured on oxides, nearly all by calorimetry on powders: 28% off on average (our mark is 25%), and 7 are too large in size; the changes between them are 79% off (mark 50%), and 37 of 49 go the right way. This missed our marks. The measurements disagree too: monoclinic ZrO2 has 3.45 J/m² by its heat of solution (Radha et al., 2009), and 1.93 by that of adsorbing water (Drazin and Castro, 2015).", "r²SCAN+rVV10's shifts of the outer atoms, against 18 from diffraction on TiO2, Al2O3, MgO and ZnO: 64% off on average (our mark is 40%), and 12 are too large in size; 16 of 18 have the right sign. This missed our marks.", "The crystals' ionisation energies in HSE06, one-shot or self-consistent, against 9 from photoemission on oxides and GaN: 7% off on average (our mark is 10%), and 3 are too large in size; the changes between them are 71% off (mark 50%), and 24 of 27 go the right way. This missed our marks.", "A search with twice the effort, from another seed, found a lower form, by over 0.02 J/m², in 0 of 40 bare films that keep their phase. The largest gain was 0.00 J/m², or 0% of their mean surface energy.", "The records give the forms so found, but a film with no such start may have missed as much.", "In PBEsol, Quantum ESPRESSO's energies for each area differ from VASP's by 1.1% on average, in 82 of our bare films.", "On average over the 348 of our bare HfO2 films that had both, one-shot HSE06 differs from self-consistent HSE06 by 0.3% in the energy for each area, +0.05 eV (+0.6%) in the ionisation energy and +0.13 eV (+2.5%) in the gap.", "Another code, our DFT code, with its own PAW files, puts the polar, antipolar and tetragonal crystals' r²SCAN+rVV10 energies over the monoclinic's within 2.1 meV per cation of VASP's, and within 3.5%."], "doubts": ["Some of these results are doubtful; see the notes after them."], "thickness_at_the_crystal's_density_nm": 1.49, "r²SCAN+rVV10_phase": "Of the 42 bonds that its middle has as cut, it has broken 4, and it has made 2 new. As vectors they lie 0.69 Å from the crystal's. The coordination there is 6.7. So it has left its phase, as it was cut. Of the compound's crystals that we calculated, each turned and strained to fit, the nearest to its middle is monoclinic (P2₁/c), with the atoms a root-mean-square 0.07 Å off, and the next is non-polar orthorhombic (Pbcn), at 0.38 Å.", "energies": {"about": "The film's energy over that of its crystal under the same strain, for the area of its two faces, so it's their mean.", "excess_energy_J_per_m2": {"r²SCAN+rVV10": 1.755, "r²SCAN": 1.496, "PBEsol": 1.337, "LDA": 1.487, "one-shot HSE06": 1.313, "HSE06": 1.307, "spread_as_percent_of_the_main_value": 26}, "the_compound's_usual_phase": "monoclinic (P2₁/c)", "the_film's_energy_over_that_phase's_crystal_meV_per_cation": {"r²SCAN+rVV10": 637.7, "r²SCAN": 564.6, "PBEsol": 526.1, "LDA": 603.7, "one-shot HSE06": 528.8, "HSE06": 527.6}, "its_own_crystal's_part_of_that_meV_per_cation": {"r²SCAN+rVV10": 130.3, "r²SCAN": 132.0, "PBEsol": 139.6, "LDA": 173.7, "one-shot HSE06": 149.2, "HSE06": 149.7}}, "r²SCAN+rVV10_stress": {"about": "The film's stress beyond its crystal's, as the mean of its two faces. It's positive where a face would shrink, and x is along the cell's first axis.", "excess_stress_N_per_m": {"xx": -8.14, "yy": -3.88, "xy": 0.01}, "the_crystal's_own_GPa": {"xx": 13.54, "yy": 11.88, "xy": -0.01}}, "r²SCAN+rVV10_polarisation": {"the_crystal's_bound_charge_by_formal_charges": "0.82 e on each face of the cell (47 μC/cm²), positive on the bottom"}, "levels_eV": {"the_top's_vacuum_over_the_bottom's": {"r²SCAN+rVV10": 0.0, "r²SCAN": 0.0, "PBEsol": 0.0, "LDA": 0.0, "HSE06": 0.0}, "about_the_edges": "Against the vacuum beside each face. The film's own edges are its last filled and first empty levels, wherever in the film they lie.", "the_film's_own_edges": {"r²SCAN+rVV10": {"top": {"ionisation_energy": 7.61, "electron_affinity": 3.47}, "bottom": {"ionisation_energy": 7.61, "electron_affinity": 3.46}, "gap": 4.15}, "one-shot HSE06": {"top": {"ionisation_energy": 8.35, "electron_affinity": 3.01}, "bottom": {"ionisation_energy": 8.34, "electron_affinity": 3.01}, "gap": 5.34}, "HSE06": {"top": {"ionisation_energy": 8.33, "electron_affinity": 3.12}, "bottom": {"ionisation_energy": 8.33, "electron_affinity": 3.12}, "gap": 5.2}}}, "r²SCAN+rVV10_structure": {"about": "Coordinations are Hoppe's effective ones, with their weighted bond lengths. An anion's charge is Bader's, with its hydrogens'. A face's anions are those down to 1.2 Å under its outer layer of cations.", "space_group_within_0.05_A": "P2_1/c", "its_cut_leaves_two_like_faces": false, "the_crystal": {"coordination": 6.6, "bond_A": 2.147, "bader_charge_e": 2.67, "anions": ["4 O on 3 cations at 2.12 Å, -1.33 e", "4 O on 4 cations at 2.21 Å, -1.34 e"]}, "layers_of_cations_from_the_top": {"coordination": [5.1, 6.6, 6.7, 6.7, 6.6, 5.1], "bond_A": [2.076, 2.125, 2.13, 2.13, 2.125, 2.076], "bader_charge_e": [2.57, 2.64, 2.65, 2.65, 2.64, 2.57]}, "spacings_between_them_A": [2.176, 2.773, 2.222, 2.773, 2.176], "their_changes_from_the_crystal's_percent": [-12.2, 11.9, -10.3, 11.9, -12.2], "each_face's_anions_and_any_foreign_ones_inside": {"top": ["2 O on 2 cations at 1.97 Å, -1.21 e", "2 O on 4 cations at 2.24 Å, -1.38 e"], "bottom": ["2 O on 2 cations at 1.97 Å, -1.21 e", "2 O on 4 cations at 2.24 Å, -1.38 e"]}, "cell_A": [[5.165, 0.0, 0.0], [0.0, 5.381, 0.0], [0.0, 0.0, 28.2]], "fractional_positions": {"O": "0.5620 0.1232 0.7513; 0.4372 0.6232 0.7513; 0.0110 0.0845 0.6888; 0.9881 0.5845 0.6888; 0.4932 0.0484 0.6640; 0.5058 0.5484 0.6640; 0.9214 0.9868 0.6007; 0.0775 0.4868 0.6007; 0.4182 0.8077 0.5762; 0.5809 0.3078 0.5762; 0.9914 0.7405 0.5097; 0.0076 0.2405 0.5097; 0.4914 0.2095 0.4903; 0.5075 0.7095 0.4903; 0.9179 0.1422 0.4238; 0.0808 0.6423 0.4238; 0.4214 0.9633 0.3993; 0.5776 0.4634 0.3993; 0.9931 0.9019 0.3360; 0.0057 0.4019 0.3360; 0.5108 0.8658 0.3112; 0.4880 0.3658 0.3112; 0.0616 0.8272 0.2487; 0.9371 0.3273 0.2487", "Hf": "0.3214 0.3275 0.7149; 0.6777 0.8275 0.7149; 0.1987 0.8101 0.6377; 0.8003 0.3101 0.6377; 0.7036 0.9818 0.5394; 0.2953 0.4818 0.5394; 0.2036 0.9682 0.4606; 0.7953 0.4682 0.4606; 0.6986 0.1401 0.3623; 0.3002 0.6401 0.3623; 0.8212 0.6228 0.2851; 0.1775 0.1229 0.2851"}}, "notes_on_the_results": {"doubts": ["This film has left the phase that it was cut from, so its values are those of what it became, and its energy for each area isn't that phase's surface energy. "]}, "run_times": ["a crystal's r²SCAN+rVV10 relaxation in VASP, with steps from PET-MAD, 6 runs (12 atoms): 264 to 519 s each on 8 vCPUs (AMD EPYC).", "a crystal's r²SCAN+rVV10 relaxation in VASP, with steps from PET-MAD, 4 runs (12 to 24 atoms): 415 to 526 s each on 16 vCPUs (AMD EPYC).", "a search of the faces with the learned potential PET-MAD, 2 runs (36 atoms): 348 to 651 s each on 16 vCPUs (AMD EPYC).", "a film's r²SCAN+rVV10 relaxation in VASP, with steps from PET-MAD, 11 runs (36 atoms): 608 to 3,425 s each on 16 vCPUs (AMD EPYC).", "relaxations with the learned potential PET-MAD, 2 runs (36 atoms): 51 to 97 s each on 8 vCPUs (AMD EPYC).", "a film's single points in VASP, in r²SCAN+rVV10, r²SCAN, PBEsol and the LDA, with Bader's charges by critic2 (36 atoms): 567 s on 16 vCPUs (AMD EPYC).", "a film's one-shot HSE06 single point in VASP, after one in r²SCAN+rVV10 (36 atoms): 401 s on 16 vCPUs (AMD EPYC).", "a film's HSE06 single point in VASP, after one in r²SCAN+rVV10 (36 atoms): 1,481 s on 32 vCPUs (Intel Xeon).", "a crystal's single points in VASP, in r²SCAN+rVV10, r²SCAN, PBEsol and the LDA, with Bader's charges by critic2, 3 runs (12 atoms): 137 to 257 s each on 8 vCPUs (AMD EPYC).", "a crystal's one-shot HSE06 single point in VASP, after one in r²SCAN+rVV10, 4 runs (12 atoms): 74 to 135 s each on 8 vCPUs (AMD EPYC).", "a crystal's HSE06 single point in VASP, after one in r²SCAN+rVV10, 2 runs (12 atoms): 396 to 427 s each on 16 vCPUs (AMD EPYC).", "a crystal's HSE06 single point in VASP, after one in r²SCAN+rVV10, 2 runs (12 atoms): 583 to 599 s each on 32 vCPUs (AMD EPYC).", "a crystal's single points in VASP, in r²SCAN+rVV10, r²SCAN, PBEsol and the LDA, with Bader's charges by critic2 (12 atoms): 176 s on 16 vCPUs (AMD EPYC)."]}